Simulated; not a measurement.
{"title": "Co-reactant's ligand exchange, on amorphous Ta₂O₅ with 4.7 OH per nm²: first AlEt₃ monomer binds at O–H and loses Et as C₂H₆; and in this step H₂O replaces the grafted group's Et with OH, releasing C₂H₆", "sort": "co-reactant's ligand exchange", "process": "Steps of this sort occur in a co-reactant's half-cycle of atomic layer deposition. These molecules and this surface are one of many combinations that were calculated for comparison, and need not be a working process.", "equation": "O–AlEt₂* + H₂O → O–AlEt(OH)* + C₂H₆", "notation": "A star marks what is bound to the surface. The atoms before a grafted atom count the surface's hydrogens that its ligands have taken, and it may be bonded to more. Et is ethyl.", "surface": "amorphous Ta₂O₅ with 4.7 OH per nm², carrying the product of O–H* + AlEt₃ → O–AlEt₂* + C₂H₆. Its Al atom is bonded to one O and one OH of the face's own", "molecules": ["AlEt₃, triethylaluminium", "H₂O, water", "C₂H₆, ethane"], "series": [{"series": "on several surfaces: first AlEt₃ monomer binds at X–H and loses Et as C₂H₆; and in this step H₂O replaces the grafted group's Et with OH, releasing C₂H₆", "what_changes": "the surface", "here": "amorphous Ta₂O₅ with 4.7 OH per nm²"}, {"series": "on amorphous Ta₂O₅ with 4.7 OH per nm²: first AlL₃ binds at O–H and loses L as HL; and in this step H₂O replaces the grafted group's L with OH, releasing HL", "what_changes": "the ligand L", "here": "Et"}], "method": {"slab": "The slab was cut from a glass that the learned potential PET-MAD-S 1.6 quenched from the melt, and that r²SCAN+rVV10 relaxed to zero stress. Its lower part is held, and carries three split water molecules. That potential placed the water, and annealed the slab, and r²SCAN+rVV10 then chose among several forms. This is one patch of 1.3 nm² of one glass, whose sites differ from each other and from other patches'. For this record DFT relaxed all but the 49 held atoms of the slab's 116 (AlTa₂₄C₄H₂₁O₆₆), in a periodic cell of 11.13 by 11.42 Å at 92° (1.27 nm²) that is 27.5 Å high.", "dft": "Plane-wave PAW DFT in our DFT code, with a cutoff of 540 eV (around which the plane waves fade out), the Γ point alone, Gaussian smearing of 0.01 eV and a dipole correction. Each gas is one molecule in a box, at the same cutoff. Structures were converged on r²SCAN+rVV10's own forces, to 0.03 eV/Å unless a doubt says otherwise, by our optimiser, in which a learned potential only chooses the next point. Each energy is then a single point with a search for lower electronic states, magnetic ones included. The values in HSE06-D3(BJ), rev-vdW-DF2, RPBE and ωB97M-V are such single points on r²SCAN+rVV10's structures, and not those methods' own minima or saddles. RPBE has no dispersion term, so can put a state that dispersion binds, as it does a large adsorbed molecule, far too high. The values on a finer k-mesh are single points on the same structures. VASP 6.6.1 repeated r²SCAN+rVV10's single points, with its own PAW datasets and a cutoff of 600 eV.", "search": "Paths were searched with the potential PET-MAD (PET-MAD-S 1.6, learned from r²SCAN without spin), with D3(BJ) added. From 6 choices of reacting atoms it relaxed 223 poses with the bonds half made, tried to climb from 32 of them to saddles, and drove the bonds from 20 other starts, and found 41 paths, repeats included. The choices were of these sorts: at the grafted Al, with the molecule's hydrogen going straight to the Et; at the grafted Al, with the molecule's proton passed on by an OH bonded to one Ta; at the grafted Al, with the molecule's proton passed on by an OH bonded to one Al and one Ta. A second learned potential made 178 further searches for saddles and relaxed 200 poses of the adsorbed gas. The path that is given began as the second potential's proposal. 9 of the lowest paths were then tried in DFT. The record gives one that runs downhill from the gas if there is one, and otherwise the lowest, preferring those without side reactions. Each saddle has a negative curvature in DFT, and was followed down on both sides. A lower path, or another reaction altogether, may exist. Any barrier between the gas and the path's start wasn't searched for in DFT.", "zero_point_terms": "They are harmonic, from the vibrations of 18 atoms at and around the reacting bonds, with all the others held. Each is for r²SCAN+rVV10's own states, and needn't suit a method whose value is between others.", "warnings": "The optimiser's points go through the program's interface for dynamics, which can warn of a trajectory's energy whenever the search jumps to an unrelated structure. A real change of electronic state at a given structure shows against its single point, and is then listed as a doubt."}, "known_errors": ["This sort of step missed our check against measurements. Against 4 measured apparent activation energies, of silanes with silica's OH and of water with Al–CH₃, with zero-point terms added, r²SCAN+rVV10 was off by 0.27 eV on average (31% of their mean size), and too low in 2. On the same structures the error was 0.26 eV (30%) in HSE06-D3(BJ), 0.28 eV (33%) in rev-vdW-DF2, 0.48 eV (56%) in RPBE. Of 5 differences over 0.3 eV between those cases, r²SCAN+rVV10 had the right sign in 3, and was off by 0.45 eV (55%) on average. One reference was measured in supercritical CO₂, and one is our slope through two measured rates. No barrier of a metal precursor, or on a nitride, was checked. As a rough test of energies, one molecule's ligand exchanges in r²SCAN+rVV10 released this share of a whole cycle's measured heat, which includes the film's condensation: 72% for Al₂O₃.", "In 97 random steps of this kind, searched with one potential, a second search with twice the tries found a path more than 0.1 eV lower, or one with no barrier, in 16, where barriers averaged 0.9 eV. Three slower ones hadn't ended, and neither search can find a mechanism that wasn't among its routes.", "On our structures, mostly of non-metals, VASP's single points repeated 133 of r²SCAN+rVV10's barriers to 0.008 eV on average (1% of their mean size), and 159 reaction energies to 0.012 eV (1%). A finer k-mesh moved such values by under 0.01 eV on average (under 1%), and by 0.17 eV at most.", "Energies are electronic ones, extrapolated to no smearing, with no zero-point, thermal or entropy terms and no spin–orbit coupling. They hold for this slab and coverage, and the slab's size wasn't varied for this case."], "doubts": ["Some of these results are doubtful; see the notes after them."], "reacting_bonds": {"site_and_mechanism": "at the grafted Al, with the molecule's proton passed on by an OH bonded to one Al and one Ta", "bonds_to_form": ["Al102–O117", "H118–O97", "H100–C104"], "bonds_to_break": ["O117–H118", "O97–H100", "Al102–C104"]}, "outcome": "Three saddles were found on the path.", "values": [{"quantity": "barrier"}, {"quantity": "saddle's energy from the gas"}, {"quantity": "reverse barrier"}, {"quantity": "adsorption energy", "definition": "The energy of the path's start less that of the reactants apart. It's negative where the gas binds, before it reacts. Only places near the reacting sites were searched.", "eV": {"r²SCAN+rVV10": -0.91, "HSE06-D3(BJ)": -0.82, "rev-vdW-DF2": -0.75, "RPBE": -0.23, "ωB97M-V": -0.9, "r²SCAN+rVV10 on a finer k-mesh": -0.91, "r²SCAN+rVV10 in VASP": -0.93}, "agreement": "The slab's 4 methods with dispersion agree on the sign, and span 0.16 eV, or 18% of r²SCAN+rVV10's value. RPBE, without dispersion, has the same sign as r²SCAN+rVV10.", "zero_point_term_to_add_eV": {"r²SCAN+rVV10": 0.12}}, {"quantity": "reaction energy", "definition": "The energy of the products apart less that of the reactants apart. It's negative where the step releases energy. The surface after was relaxed from this path's end, and may not be in its lowest form.", "eV": {"r²SCAN+rVV10": -1.49, "HSE06-D3(BJ)": -1.34, "rev-vdW-DF2": -1.42, "RPBE": -1.64, "ωB97M-V": -1.42, "r²SCAN+rVV10 on a finer k-mesh": -1.49, "r²SCAN+rVV10 in VASP": -1.49}, "agreement": "The slab's 4 methods with dispersion agree on the sign, and span 0.15 eV, or 10% of r²SCAN+rVV10's value. RPBE, without dispersion, has the same sign as r²SCAN+rVV10.", "zero_point_term_to_add_eV": {"r²SCAN+rVV10": 0.07}}, {"quantity": "reaction energy before anything leaves", "definition": "The energy of the path's end less that of the reactants apart.", "eV": {"r²SCAN+rVV10": -1.88, "HSE06-D3(BJ)": -1.75, "rev-vdW-DF2": -1.74, "RPBE": -1.38, "ωB97M-V": -1.83, "r²SCAN+rVV10 on a finer k-mesh": -1.88, "r²SCAN+rVV10 in VASP": -1.89}, "agreement": "The slab's 4 methods with dispersion agree on the sign, and span 0.14 eV, or 7% of r²SCAN+rVV10's value. RPBE, without dispersion, has the same sign as r²SCAN+rVV10.", "zero_point_term_to_add_eV": {"r²SCAN+rVV10": 0.11}}, {"quantity": "desorption energy of what leaves", "definition": "The energy of the products apart less that of the path's end. It includes the surface's relaxation afterwards, and no barrier to it was searched for.", "eV": {"r²SCAN+rVV10": 0.39, "HSE06-D3(BJ)": 0.42, "rev-vdW-DF2": 0.32, "RPBE": -0.26, "ωB97M-V": 0.41, "r²SCAN+rVV10 on a finer k-mesh": 0.39, "r²SCAN+rVV10 in VASP": 0.4}, "agreement": "The slab's 4 methods with dispersion agree on the sign, and span 0.10 eV, or 26% of r²SCAN+rVV10's value. RPBE, without dispersion, has the opposite sign to r²SCAN+rVV10.", "zero_point_term_to_add_eV": {"r²SCAN+rVV10": -0.04}}], "notes": ["Where two minima follow each other on the path, the saddle between them wasn't located. They can differ in conformation or in bonding.", "A separate search over sites and conformers found no product of this equation alone that lies more than 0.05 eV below this path's."], "states": {"about": "All of these are r²SCAN+rVV10's, unless a key names another method. An atom's number is its place in the cell, and a bonded neighbour is any atom within about 1.3 times the sum of the covalent radii, which at a saddle can be a mere contact. Energies count from the surface before the step, with any arriving gas far away. An imaginary wavenumber is from DFT's curvature along a direction that the optimiser's model gave, so its size is a lower limit. Stiff vibrations are the harmonic ones above 1300 cm⁻¹, of the atoms around the reacting bonds alone. A slab's gap and edges are those of the whole thin slab at its k-points, surface states and underside included, so they aren't the material's own. Where a molecule has no bound empty level, its LUMO is a state of its box. The dipole is the whole cell's, and is positive where its positive end is on top.", "in_order": [{"state": "the surface before the step", "is": "a minimum", "lengths_Å": {"H100–C104": 3.7, "O97–H100": 0.97, "Al102–C104": 1.97}, "bonded_neighbours_Å": {"H100": "O97 0.97", "Al102": "O99 1.80, O97 1.88, C104 1.97, C111 1.98", "C104": "H108 1.10, H109 1.10, C103 1.53, Al102 1.97"}, "bader_charges_e": {"O97": -1.38, "H100": 0.61, "Al102": 2.46, "C104": -0.62}, "gap_eV": {"r²SCAN+rVV10": 2.11, "HSE06-D3(BJ)": 3.03}, "band_edges_from_the_vacuum_eV": {"r²SCAN+rVV10": {"highest_filled": -5.44, "lowest_empty": -3.33}, "HSE06-D3(BJ)": {"highest_filled": -6.03, "lowest_empty": -3.0}}, "dipole_e_Å": 0.04}, {"state": "the arriving gas", "is": "a molecule of H₂O", "lengths_Å": {"O117–H118": 0.96}, "stiff_vibrations_per_cm": [1642, 3811, 3913], "bonded_neighbours_Å": {"O117": "H118 0.96, H119 0.96", "H118": "O117 0.96"}, "bader_charges_e": {"O117": -1.13, "H118": 0.57}, "homo_lumo_gap_eV": {"r²SCAN+rVV10": 7.22, "HSE06-D3(BJ)": 7.97}}, {"state": "the path's start", "is": "a minimum", "energy_eV": -0.91, "lengths_Å": {"Al102–O117": 5.17, "H118–O97": 3.7, "H100–C104": 3.81, "O117–H118": 0.97, "O97–H100": 0.97, "Al102–C104": 1.97}, "bonded_neighbours_Å": {"H100": "O97 0.97", "Al102": "O99 1.79, O97 1.87, C104 1.97, C111 1.99", "C104": "H108 1.10, H109 1.10, C103 1.53, Al102 1.97", "O117": "H118 0.97, H119 0.97, Ta60 2.34", "H118": "O117 0.97"}, "bader_charges_e": {"O97": -1.38, "H100": 0.6, "Al102": 2.47, "C104": -0.62, "O117": -1.19, "H118": 0.62, "sum over the atoms from the gas": 0.05}, "gap_eV": {"r²SCAN+rVV10": 2.31, "HSE06-D3(BJ)": 3.24}, "dipole_e_Å": 0.17, "other_bonds_since_the_reactants": "Ta60–O117 formed"}, {"state": "saddle 1", "is": "a saddle", "energy_eV": 0.05, "lengths_Å": {"Al102–O117": 5.11, "H118–O97": 3.7, "H100–C104": 1.5, "O117–H118": 0.97, "O97–H100": 1.19, "Al102–C104": 2.13}, "angles_deg": {"H118–O117–Al102": 72, "C104–Al102–O117": 85, "O117–H118–O97": 110, "H100–O97–H118": 93, "O97–H100–C104": 155, "Al102–C104–H100": 55}, "imaginary_wavenumber_per_cm": 1208, "bonded_neighbours_Å": {"H100": "O97 1.19, Al102 1.75", "C104": "H108 1.10, H109 1.10, C103 1.53, Al102 2.13", "O117": "H118 0.97, H119 0.97, Ta60 2.34", "H118": "O117 0.97"}, "bader_charges_e": {"O97": -1.38, "H100": 0.45, "Al102": 2.48, "C104": -0.57, "O117": -1.19, "H118": 0.61}, "gap_eV": {"r²SCAN+rVV10": 3.01, "HSE06-D3(BJ)": 3.91}, "dipole_e_Å": 0.43, "other_bonds_since_the_reactants": "Ta60–O117 formed"}, {"state": "intermediate 1", "is": "a minimum", "energy_eV": -1.59, "lengths_Å": {"Al102–O117": 5.11, "H118–O97": 3.83, "H100–C104": 1.09, "O117–H118": 0.97, "O97–H100": 3.28, "Al102–C104": 4.06}, "bonded_neighbours_Å": {"O97": "Al102 1.76, Ta76 1.89", "H100": "C104 1.09", "Al102": "O97 1.76, O99 1.77, O64 1.93, C111 1.96", "O117": "H118 0.97, H119 0.97, Ta60 2.33", "H118": "O117 0.97"}, "bader_charges_e": {"O97": -1.38, "H100": 0.0, "Al102": 2.5, "C104": 0.04, "O117": -1.19, "H118": 0.62}, "gap_eV": {"r²SCAN+rVV10": 3.36, "HSE06-D3(BJ)": 4.33}, "dipole_e_Å": 0.37, "other_bonds_since_the_reactants": "Ta60–O117 and O64–Al102 formed"}, {"state": "intermediate 2", "is": "a minimum", "energy_eV": -1.56, "lengths_Å": {"Al102–O117": 5.03, "H118–O97": 3.69, "H100–C104": 1.09, "O117–H118": 0.97, "O97–H100": 3.66, "Al102–C104": 4.23}, "other_bonds_since_the_reactants": "Ta60–O117 and O64–Al102 formed"}, {"state": "saddle 2", "is": "a saddle", "energy_eV": -0.68, "lengths_Å": {"Al102–O117": 2.89, "H118–O97": 1.9, "H100–C104": 1.09, "O117–H118": 0.97, "O97–H100": 2.96, "Al102–C104": 3.4}, "angles_deg": {"H118–O117–Al102": 67, "C104–Al102–O117": 97, "O117–H118–O97": 133, "H100–O97–H118": 116, "O97–H100–C104": 104, "Al102–C104–H100": 84}, "imaginary_wavenumber_per_cm": 59, "bonded_neighbours_Å": {"O97": "Al102 1.73, Ta76 1.93", "H100": "C104 1.09", "Al102": "O97 1.73, O99 1.74, C111 1.95", "O117": "H119 0.96, H118 0.97", "H118": "O117 0.97"}, "bader_charges_e": {"O97": -1.43, "H100": 0.01, "Al102": 2.45, "C104": 0.02, "O117": -1.21, "H118": 0.6}, "gap_eV": {"r²SCAN+rVV10": 3.55, "HSE06-D3(BJ)": 4.54}, "dipole_e_Å": 0.27}, {"state": "intermediate 3", "is": "a minimum", "energy_eV": -1.81, "lengths_Å": {"Al102–O117": 1.92, "H118–O97": 3.21, "H100–C104": 1.09, "O117–H118": 0.96, "O97–H100": 5.73, "Al102–C104": 5.06}, "bonded_neighbours_Å": {"O97": "Al102 1.74, Ta76 1.88", "H100": "C104 1.09", "Al102": "O97 1.74, O99 1.75, O117 1.92, C111 1.96", "O117": "H118 0.96, H119 1.00, Al102 1.92", "H118": "O117 0.96"}, "bader_charges_e": {"O97": -1.38, "H100": 0.01, "Al102": 2.52, "C104": 0.03, "O117": -1.31, "H118": 0.62}, "gap_eV": {"r²SCAN+rVV10": 3.56, "HSE06-D3(BJ)": 4.54}, "dipole_e_Å": 0.53}, {"state": "saddle 3", "is": "a saddle", "energy_eV": -1.26, "lengths_Å": {"Al102–O117": 1.84, "H118–O97": 1.21, "H100–C104": 1.09, "O117–H118": 1.26, "O97–H100": 5.81, "Al102–C104": 5.15}, "angles_deg": {"H118–O117–Al102": 72, "C104–Al102–O117": 68, "O117–H118–O97": 137, "H100–O97–H118": 56, "O97–H100–C104": 116, "Al102–C104–H100": 65}, "imaginary_wavenumber_per_cm": 1070, "bonded_neighbours_Å": {"O97": "H118 1.21, Al102 1.84, Ta76 1.98", "H100": "C104 1.09", "Al102": "O99 1.75, O97 1.84, O117 1.84, H118 1.88, C111 1.95", "O117": "H119 0.96, H118 1.26, Al102 1.84", "H118": "O97 1.21, O117 1.26, Al102 1.88"}, "bader_charges_e": {"O97": -1.39, "H100": 0.01, "Al102": 2.51, "C104": 0.03, "O117": -1.36, "H118": 0.62}, "gap_eV": {"r²SCAN+rVV10": 3.35, "HSE06-D3(BJ)": 4.32}, "dipole_e_Å": 0.23}, {"state": "the path's end", "is": "a minimum", "energy_eV": -1.88, "lengths_Å": {"Al102–O117": 1.72, "H118–O97": 0.96, "H100–C104": 1.09, "O117–H118": 2.76, "O97–H100": 5.65, "Al102–C104": 4.94}, "bonded_neighbours_Å": {"O97": "H118 0.96, Al102 1.87, Ta76 2.13", "H100": "C104 1.09", "Al102": "O117 1.72, O99 1.79, O97 1.87, C111 1.96", "O117": "H119 0.96, Al102 1.72", "H118": "O97 0.96"}, "bader_charges_e": {"O97": -1.38, "H100": -0.01, "Al102": 2.52, "C104": 0.02, "O117": -1.44, "H118": 0.61}, "gap_eV": {"r²SCAN+rVV10": 2.67, "HSE06-D3(BJ)": 3.64}, "dipole_e_Å": -0.12}, {"state": "the surface after the step", "is": "a minimum", "lengths_Å": {"Al102–O117": 1.72, "H118–O97": 0.96, "O117–H118": 2.74}, "stiff_vibrations_per_cm": [1443, 3003, 3040, 3788, 3871], "bonded_neighbours_Å": {"O97": "H118 0.96, Al102 1.87, Ta76 2.12", "Al102": "O117 1.72, O99 1.79, O97 1.87, C111 1.96", "O117": "H119 0.96, Al102 1.72", "H118": "O97 0.96"}, "bader_charges_e": {"O97": -1.38, "Al102": 2.52, "O117": -1.44, "H118": 0.61}, "gap_eV": {"r²SCAN+rVV10": 2.67, "HSE06-D3(BJ)": 3.64}, "band_edges_from_the_vacuum_eV": {"r²SCAN+rVV10": {"highest_filled": -6.26, "lowest_empty": -3.59}, "HSE06-D3(BJ)": {"highest_filled": -6.9, "lowest_empty": -3.26}}, "dipole_e_Å": -0.15}, {"state": "the leaving gas", "is": "a molecule of C₂H₆", "lengths_Å": {"H100–C104": 1.09}, "bonded_neighbours_Å": {"H100": "C104 1.09"}, "bader_charges_e": {"H100": -0.02, "C104": 0.06}, "homo_lumo_gap_eV": {"r²SCAN+rVV10": 8.37, "HSE06-D3(BJ)": 8.77}}]}, "structures": {"about": "Positions in Å of the reacting groups and the atoms that hold them, with the vacuum along +z. The slab is periodic in its plane, so two bonded atoms may be printed a cell apart. The minima and saddles are r²SCAN+rVV10's."}, "notes_on_the_results": {"doubts": ["Another proposed path, which might be lower, came to nothing in DFT. It reacted in another way first."]}, "run_times": ["search for the lowest product with the learned potential PET-MAD and D3(BJ), 2 runs (119 to 124 atoms): 607 to 812 s each on 16 vCPUs (AMD EPYC).", "first guesses at the step's saddles with the learned potential PET-MAD and D3(BJ), 2 runs (119 to 124 atoms): 518 to 670 s each on 16 vCPUs (AMD EPYC).", "relaxations with a learned potential, and not DFT, 3 runs (111 to 119 atoms): 39 to 64 s each on one shared H100.", "checks of the proposed structures with the learned potential PET-MAD and D3(BJ), 3 runs (119 to 124 atoms): 94 to 675 s each on 8 vCPUs (AMD EPYC, Intel Xeon).", "r²SCAN+rVV10 relaxation in our DFT code, with the learned potential PET-MAD choosing the steps, 17 runs (102 to 119 atoms): 60 to 298 s each on 16 vCPUs (AMD EPYC, Intel Xeon).", "r²SCAN+rVV10 single point in our DFT code, with a search for lower electronic states, 26 runs (102 to 119 atoms): 98 to 558 s each on 16 vCPUs (AMD EPYC, AMD EPYC 9755, Intel Xeon, Intel Xeon 6975P-C).", "r²SCAN+rVV10 relaxation of a molecule in our DFT code, with the learned potential PET-MAD choosing the steps, 4 runs (3 to 22 atoms): 12 to 64 s each on 8 vCPUs (AMD EPYC).", "r²SCAN+rVV10 single point of a molecule in our DFT code, with a search for lower electronic states, 6 runs (3 to 22 atoms): 15 to 40 s each on 8 vCPUs (AMD EPYC, AMD EPYC 9755, Intel Xeon).", "search for the step's paths with the learned potential PET-MAD and D3(BJ) (119 atoms): 7,870 s on 16 vCPUs (AMD EPYC).", "searches for saddles and their ends with a learned potential, and not DFT, 3 runs (119 atoms): 43 to 326 s each on one shared H100.", "r²SCAN+rVV10 search for saddles and their ends in our DFT code, with the learned potential PET-MAD choosing the steps (119 atoms): 9,060 s on 16 vCPUs (Intel Xeon).", "rev-vdW-DF2 single point of a molecule in our DFT code, with a search for lower electronic states, 2 runs (3 to 8 atoms): 11 to 14 s each on 8 vCPUs (AMD EPYC, AMD EPYC 9755).", "RPBE single point of a molecule in our DFT code, with a search for lower electronic states, 2 runs (3 to 8 atoms): 6 s each on 8 vCPUs (AMD EPYC, AMD EPYC 9755).", "HSE06-D3(BJ) single point of a molecule in our DFT code, with a search for lower electronic states, 2 runs (3 to 8 atoms): 12 to 17 s each on 8 vCPUs (AMD EPYC, AMD EPYC 9755).", "ωB97M-V single point of a molecule in our DFT code, with a search for lower electronic states, 2 runs (3 to 8 atoms): 34 to 71 s each on 8 vCPUs (AMD EPYC, Intel Xeon).", "rev-vdW-DF2 single point in our DFT code, with a search for lower electronic states (116 atoms): 152 s on 16 vCPUs (Intel Xeon).", "RPBE single point in our DFT code, with a search for lower electronic states (116 atoms): 72 s on 16 vCPUs (Intel Xeon).", "HSE06-D3(BJ) single point in our DFT code, with a search for lower electronic states (116 atoms): 23 s on one H100.", "ωB97M-V single point in our DFT code, with a search for lower electronic states (116 atoms): 41 s on one H100.", "rev-vdW-DF2 single points on 8 structures in our DFT code, with a search for lower electronic states (119 atoms): 725 s on 16 vCPUs (AMD EPYC 9755).", "RPBE single points on 8 structures in our DFT code, with a search for lower electronic states (119 atoms): 318 s on 16 vCPUs (AMD EPYC).", "HSE06-D3(BJ) single points on 8 structures in our DFT code, with a search for lower electronic states (119 atoms): 149 s on one H100.", "ωB97M-V single points on 8 structures in our DFT code, with a search for lower electronic states (119 atoms): 331 s on one H100.", "r²SCAN+rVV10 single points on 8 structures in our DFT code, with a search for lower electronic states (119 atoms): 3,769 s on 16 vCPUs (AMD EPYC 9755).", "r²SCAN+rVV10 force constants by finite differences in our DFT code, 9 runs (111 to 119 atoms): 802 to 2,699 s each on 16 vCPUs (AMD EPYC, AMD EPYC 9755, Intel Xeon).", "r²SCAN+rVV10 force constants by finite differences in our DFT code, 2 runs (3 to 8 atoms): 35 to 162 s each on 8 vCPUs (AMD EPYC, AMD EPYC 9755)."]}